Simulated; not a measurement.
{"formula": "Na4Y3InO8", "space_group": "R-3m", "property": "band gap", "method": {"name": "HSE06, without phonons or spin–orbit coupling, but for the values that name the coupling", "program": "dft", "known_error": "In our tests on crystals other than halides to which it gave 4 to 6 eV, HSE06 missed 14 measured band gaps by 0.4 eV on average, nearly always too narrow, and 28 edges of absorption by as much, either way."}, "notes": ["Whether the gap is direct is left open, since the calculated cell is nearly 4 copies of a smaller one, whose bands it folds together."], "values": {"band_gap_eV": 4.48, "gap_type": null, "least_direct_gap_eV": null, "band_gap_with_spin_orbit_eV": 4.47}, "structure": {"cell": {"a": 6.717, "c": 16.505}, "sites": [["Na", "3a", 0, 0, 0], ["Na", "9e", 0.5, 0, 0], ["Y", "9d", 0.5, 0, 0.5], ["In", "3b", 0, 0, 0.5], ["O", "6c", 0, 0, 0.2372], ["O", "18h", 0.164, 0.836, 0.5719]], "relaxed_in": "r²SCAN", "starting_structure": "a calculated one from the Alexandria database"}, "ground_state": {"method": "r²SCAN", "program": "dft", "energy_above_hull_meV_per_atom": 30, "band_gap_eV": 3.63, "magnetic_order": "none"}, "notes_on_the_results": {"notes": ["The gap with spin–orbit coupling is HSE06's, less the 0.01 eV that the coupling takes from the gap in r²SCAN on this structure."]}, "run_times": {"this_property": ["HSE06 single point with band energies (16 atoms, 3×3×3 k-mesh, bands at 4 k-points): 22 s on 16 vCPUs (Intel Xeon).", "r²SCAN+SOC single point with band energies (16 atoms, 50 k-points, with a search for the band edges over many further k-points): 13 s on 16 vCPUs (Intel Xeon).", "Together these used 9.3 vCPU-minutes.", "Of these, the runs added for a study of the band edges with spin–orbit coupling (methods run: r²SCAN+SOC) used 3.5 vCPU-minutes.", "A calculation may also rest on runs that weren't added for it."]}}